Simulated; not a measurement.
{"formula": "NbI4", "space_group": "Cmc2_1", "property": "band gap", "method": {"name": "HSE06, without phonons or spin–orbit coupling, but for the values that name the coupling", "program": "dft", "known_error": "We have no test on such crystals, and in our tests on other compounds of early transition metals HSE06 was usually wider than the measured gap, mostly an edge of absorption, by 0.4 to 1.0 eV."}, "notes": ["HSE06's band edges were sought on its k-mesh, at points where the ground state's bands lie at or near their edges, and where its own levels pointed to a narrower gap. So a place that symmetry doesn't fix is usually taken from those bands, and is only rough.", "The change that spin–orbit coupling makes to the gap is from HSE06 made self-consistent with it.", "Coordinates of k are in the reciprocal axes of the conventional cell.", "The remaining notes are on the crystal's structure and ground state.", "The ground state's band edges weren't searched for again with spin–orbit coupling, so its gap with that may be too wide. The ground state's two gaps alone don't show whether spin–orbit coupling has inverted the bands."], "values": {"band_gap_eV": 1.01, "gap_type": "indirect, but nearly direct", "valence_top_at": "Γ", "conduction_bottom_at": "near k = (0, 0.24, 0)", "least_direct_gap_eV": 1.03, "least_direct_gap_at": "near k = (0, 0.24, 0)", "band_gap_with_spin_orbit_eV": 0.76, "gap_type_with_spin_orbit": "indirect", "least_direct_gap_with_spin_orbit_eV": 0.8}, "structure": {"cell": {"a": 7.734, "b": 13.283, "c": 14.058}, "sites": [["Nb", "8b", 0.2122, 0.1252, 0], ["I", "4a", 0, 0.0128, 0.4122], ["I", "4a", 0, 0.2629, 0.0883], ["I", "4a", 0, 0.2562, 0.5763], ["I", "4a", 0, 0.4931, 0.4232], ["I", "8b", 0.2438, 0.2389, 0.8407], ["I", "8b", 0.2457, 0.0113, 0.1591]], "relaxed_in": "r²SCAN+rVV10", "starting_structure": "a calculated one from the Materials Project"}, "ground_state": {"method": "r²SCAN+rVV10", "program": "dft", "energy_above_hull_meV_per_atom": 0, "band_gap_eV": 0.56, "band_gap_with_spin_orbit_eV": 0.34, "magnetic_order": "none"}, "notes_on_the_results": {"notes": ["At their nearest, the two edges' k-points lie 0.12 Å⁻¹ apart."]}, "run_times": {"this_property": ["HSE06 single point with band energies, 3 runs (20 atoms): from 45 s (12 k-points, bands at 4 k-points) to 53 s (18 k-points, bands at 5 k-points) on 32 vCPUs (AMD EPYC), summing to 2.4 min.", "HSE06 single point, 3 runs (20 atoms): from 26 s (12 k-points) to 32 s (16 k-points) on 32 vCPUs (AMD EPYC), summing to 90 s.", "HSE06+SOC single point with band energies (20 atoms, 16 k-points, bands at 1 k-point): 4.7 min on 32 vCPUs (AMD EPYC).", "Together these used 4.6 vCPU-hours."]}}